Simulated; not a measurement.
{"formula": "Cu2InTe3", "space_group": "Imm2", "property": "electric field gradients and quadrupole couplings", "method": {"name": "r²SCAN+rVV10", "program": "dft", "known_error": "In our tests on 74 crystals, 83 quadrupole couplings of various elements lay typically 10% from the measured ones, and within 25% four times in five, though small ones can be far off."}, "notes": ["Spin–orbit coupling is left out, which can move the gradients at and beside In and Te. In our tests it moved some heavy elements' by next to nothing, and Bi's in Bi₂Se₃ by over half."], "caution": "Some of these results are doubtful; see the notes after them.", "structure": {"cell": {"a": 4.29, "b": 12.881, "c": 6.042}, "sites": [["Cu", "4d", 0, 0.3297, 0], ["In", "2a", 0, 0, 0.0206], ["Te", "2b", 0, 0.5, 0.2182], ["Te", "4d", 0, 0.1808, 0.2759]], "relaxed_in": "r²SCAN+rVV10", "starting_structure": "a calculated one from the Alexandria database"}, "values": {"sites": null}, "ground_state": {"method": "r²SCAN+rVV10", "program": "dft", "energy_above_hull_meV_per_atom": 2, "magnetic_order": "none"}, "notes_on_the_results": {"notes": ["The gradients are for atoms at rest. Vzz is the tensor's principal value of largest size, in 10²¹ V/m², and η its asymmetry. C_Q is the size of eQVzz/h, for ⁶³Cu, which has spin 3/2 and Q = −220 mb (Stone, IAEA, INDC(NDS)-0833, 2021). A site's number counts its element's sites in the structure's order. None is given as a value, since a gradient at Cu didn't settle.", "The gradient at Cu didn't settle, since its Vzz of about +0.03 changes by 0.08 on a coarser mesh of k-points.", "Vzz at other sites: In +3.63, Te1 −16.5, Te2 +21.1.", "At another element's site that isn't called unsure, a coarser mesh of k-points may change the gradient by up to a quarter, or by 0.04 × 10²¹ V/m² where it is small."]}, "run_times": {"this_property": ["r²SCAN+rVV10 single point with electric field gradients, 2 runs (6 atoms): 17 s (1,125 k-points) and 31 s (2,560 k-points) on 16 vCPUs (AMD EPYC)."]}}